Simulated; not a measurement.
{"formula": "Ca(HF)(AsF6)2", "space_group": "P2_1/c", "property": "orbital make-up of the electronic states", "method": {"name": "r²SCAN, with Löwdin's projections of the states", "program": "our DFT code", "known_error": "In our tests on 61 crystals, our DFT code and VASP agreed within 0.05 eV on a centre and 1 point on a share nine times in ten, but another choice of orbitals often changes a share by 10 to 60% of itself, and typically moves a centre by 0.1 eV, or by 0.3 for an early metal's d and 0.7 for a metal's p."}, "notes": ["Our DFT code projects the states on free atoms' orbitals, made orthogonal by Löwdin's method, and our own script averages over energy, so counts and shares are approximate.", "A shell's centre is the mean energy of the middle 80% of its filled states, over all its element's atoms, and its marks are the means around their 10% and 90% points. Its count includes its share of the bonds, so a formally empty shell has one too.", "What a shell has below the lowest energy that is counted, as in the 2s bands of N, O and F, is left out, so its count can be short.", "Energies are from the valence-band top, and states are counted down to −12 eV, or −17 for As 4s. A shell may have gaps between its marks, so its centre is a mean and needn't be a level. Weight in a distant band can pull a mark far out, and the centre too.", "The shares of the highest filled and the lowest empty state are means over any states that are degenerate with them. Those within 0.3 eV can differ, since a flatter band nearby can outweigh that state.", "The rest of the states lies in shells that aren't named, such as most elements' outer s, or in no orbital, as between the atoms. Most metals' empty p shells aren't projected on, so their neighbours' counts and shares take in part of that weight.", "The empty d shell of Ca is projected on for the shares, and not for the counts.", "The d shell of Ca is wide enough to take in part of the neighbours' states, so its weight in the filled states can be too high.", "The remaining notes are on the crystal's structure and ground state.", "The gap of a halide in r²SCAN is typically 25 to 35% too narrow, by our tests."], "caution": "The crystal's structure or ground state is in some doubt; see the notes after the results.", "structure": {"cell": {"a": 9.602, "b": 9.384, "c": 10.519, "beta": 102.79}, "sites": [["Ca", "4e", 0.2453, 0.1635, -0.0125], ["As", "4e", 0.0059, 0.6696, 0.3227], ["As", "4e", 0.4983, 0.6317, 0.7028], ["H", "4e", 0.3171, 0.0342, 0.4083], ["F", "4e", 0.0398, 0.2549, 0.042], ["F", "4e", 0.0387, 0.5803, 0.1924], ["F", "4e", 0.1058, 0.2084, 0.7808], ["F", "4e", 0.1084, 0.546, 0.4304], ["F", "4e", 0.1477, 0.0666, 0.1774], ["F", "4e", 0.1476, 0.7192, 0.8367], ["F", "4e", 0.2616, 0.082, 0.4577], ["F", "4e", 0.3565, 0.7612, 0.202], ["F", "4e", 0.3528, 0.0304, 0.8063], ["F", "4e", 0.3939, 0.5192, 0.5855], ["F", "4e", 0.3898, 0.2569, 0.1839], ["F", "4e", 0.463, 0.5269, 0.8273], ["F", "4e", 0.4597, 0.2323, 0.9256]], "relaxed_in": "r²SCAN", "starting_structure": "a measured one from the Crystallography Open Database"}, "values": {"filled_shells": {"As 4s": {"electrons_per_atom": 0.6, "centre_eV": -8.44, "lower_mark_eV": -8.6, "upper_mark_eV": -8.3}, "As 4p": {"electrons_per_atom": 0.9, "centre_eV": -4.65, "lower_mark_eV": -5.2, "upper_mark_eV": -3.7}, "H 1s": {"electrons_per_atom": 0.2, "centre_eV": -5.11, "lower_mark_eV": -5.3, "upper_mark_eV": -4.3}, "F 2p": {"electrons_per_atom": 5.6, "centre_eV": -1.83, "lower_mark_eV": -4.8, "upper_mark_eV": -0.3}}, "shares_within_0.3_eV_of_the_valence_band_top_percent": {"F 2p": 99}, "shares_within_0.3_eV_of_the_conduction_band_bottom_percent": {"As 4s": 42, "F 2p": 35, "H 1s": 2, "Ca 3d": 1, "the rest": 20}, "shares_of_the_highest_filled_state_percent": {"F 2p": 99}, "shares_of_the_lowest_empty_state_percent": {"As 4s": 39, "F 2p": 31, "H 1s": 2, "Ca 3d": 1, "the rest": 26}}, "ground_state": {"method": "r²SCAN", "program": "our DFT code", "energy_above_hull_meV_per_atom": 1, "magnetic_order": "none"}, "notes_on_the_results": {"notes": ["The remaining notes are on the crystal's structure and ground state.", "The crystal's relaxation moved far from the starting structure."]}, "run_times": {"this_property": ["Our DFT code, r²SCAN single point with density of states, 2 runs (68 atoms, 3×3×3 k-mesh, 6×6×6 k-mesh for the density of states): 4.7 to 8.4 min each on 16 vCPUs.", "Of these, the runs added for the analysis of the shells (methods run: r²SCAN) used 75 vCPU-minutes.", "Of these, the runs added for the analysis of the band edges (methods run: r²SCAN) used 2.2 vCPU-hours.", "A calculation may also rest on runs that weren't added for it."]}}